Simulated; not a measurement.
{"formula": "BaTaSe3", "space_group": "P6_3/mmc", "property": "surface energy and work function", "of": {"face": "(1 1 -2 0)", "termination": "Se, with BaTaSe at 1.87 Å beneath it as cut"}, "method": {"name": "r²SCAN+rVV10 on a slab", "program": "dft", "known_error": "In our r²SCAN tests, work functions were 0.2 eV too low on average and up to 0.7 (37 faces of 16 crystals), and five elements' mean surface energies within 21% of measurement; compounds' are untested."}, "notes": ["The surface stress is rough: in our test on one face of a metal, it went from 0.8 to 1.9 N/m with the mesh and the thickness.", "The cut isn't flat, but goes round some atoms.", "The cut breaks 22.0 Ba–Se (3.54 to 3.59 Å) bonds per nm², for the two new faces together.", "The slab is bare and stoichiometric. A learned potential (PET-OMat) chose its cut and starting positions, from which r²SCAN+rVV10 relaxed it. A reconstruction may have been missed, and no other thickness was tried.", "The values leave out spin–orbit coupling."], "structure": {"cell": {"a": 7.178, "c": 5.85}, "sites": [["Ba", "2c", "1/3", "2/3", 0.25], ["Ta", "2a", 0, 0, 0], ["Se", "6h", 0.8265, 0.653, 0.25]], "relaxed_in": "r²SCAN+rVV10", "starting_structure": "a calculated one from the Materials Project", "slab": {"atoms": 30, "thickness_A": 10.8, "surface_cell": {"a": 5.85, "b": 12.43, "gamma": 90.0}}}, "values": {"surface_energy_J_per_m2": 0.43, "work_function_eV": 3.97, "tensile_surface_stress_averaged_over_directions_N_per_m": 0.1, "outer_atoms_move_out_from_slab_middle_A": {"Se": -0.04}}, "ground_state": {"method": "r²SCAN+rVV10", "program": "dft", "energy_above_hull_meV_per_atom": 0, "magnetic_order": "none"}, "run_times": {"this_property": ["The learned potential PET-OMat, first guess at the structure, which DFT may not use (10 atoms): 9 s on 4 vCPUs (Intel Xeon).", "The learned potential PET-OMat, screening and relaxations of candidate slabs, 3 runs (at most 112 atoms): from 49 s (1 face) to 3.6 min (12 faces) on 16 vCPUs, summing to 5.7 min.", "r²SCAN+rVV10 relaxation in a fixed cell, 3 runs (cell with vacuum): from 39 s (30 atoms, 21 k-points, 6 steps) to 2.0 min (50 atoms, 14 k-points, 6 steps) on 16 vCPUs (AMD EPYC), summing to 3.3 min.", "r²SCAN+rVV10 single point, 6 runs: from 23 s (10 atoms, 880 k-points) to 81 s (50 atoms, 30 k-points, cell with vacuum) on 16 vCPUs, summing to 4.3 min.", "Together these used 3.6 vCPU-hours.", "These runs were for 3 cuts of its faces together."]}}